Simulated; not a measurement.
{"formula": "Sc2Br3Cl", "space_group": "C2/m", "property": "relaxed structure and formation energy", "method": {"name": "r²SCAN+rVV10", "program": "dft", "known_error": "On layered crystals in our tests, it missed measured formation enthalpies by 0.08 eV per atom and volumes by 1.9% on average. Its competing phases and elements may have used any of our builds. Put on one zero, their energies agreed within 0.13 meV per atom in nine of ten, but about one magnetic run in fifty ended in another state."}, "notes": ["DFT took every step of the relaxation. No distortion of lower symmetry was looked for, except any that an order of spins or orbitals brings, so the crystal may be unstable against one.", "The hull is built from a list of measured and predicted phases of these elements, in the same method. Most of those were relaxed by a learned potential and then loosely by DFT, which in a few left the potential's cell as it was.", "In our tests the cohesive energies of 22 transition metals missed by 0.4 eV per atom on average, and a compound carries its elements' errors in proportion.", "A label such as Sc1 counts that element's sites, in the structure's order.", "The formation energy is relative to hcp Sc (ferromagnetic in r²SCAN+rVV10, unlike the real metal; the moments lower that metal by about 40 meV per Sc atom), solid Br₂ and Cl₂ molecules.", "Our list of phases has no other structure of this formula, so none was compared.", "Without a U, the gap in r²SCAN+rVV10 of a compound with moments on an open d shell can be several times too narrow.", "r²SCAN+rVV10 can choose the wrong magnetic order, or give one to a crystal that really has none."], "caution": "Some of these results are doubtful; see the notes after them.", "structure": {"cell": {"a": 15.229, "b": 3.678, "c": 12.675, "beta": 119.17}, "sites": [["Sc", "4i", 0.2468, 0, 0.1049], ["Sc", "4i", 0.2495, 0, 0.6053], ["Br", "4i", 0.133, 0, 0.2252], ["Br", "4i", 0.3925, 0, 0.5346], ["Br", "4i", 0.3923, 0, 0.0415], ["Cl", "4i", 0.1527, 0, 0.7353]], "relaxed_in": "r²SCAN+rVV10", "before_relaxation": {"source": "a calculated one from the Alexandria database", "space_group": "C2/m", "cell": {"a": 15.797, "b": 3.714, "c": 12.821, "beta": 114}, "sites": [["Sc", "4i", 0.2454, 0, 0.1241], ["Sc", "4i", 0.255, 0, 0.6329], ["Br", "4i", 0.125, 0, 0.2287], ["Br", "4i", 0.3633, 0, 0.5102], ["Br", "4i", 0.3683, 0, 0.0231], ["Cl", "4i", 0.1511, 0, 0.7431]]}}, "values": {"formation_energy_eV_per_atom": -1.894, "energy_above_hull_meV_per_atom": 15, "cohesive_energy_eV_per_atom": 4.26, "band_gap_eV": 0.36, "gap_is_direct": false, "least_direct_gap_eV": 0.47, "density_g_per_cm3": 3.91, "volume_Å3_per_atom": 25.83, "magnetic_order": "ferrimagnetic", "kind_of_order_is_decided_in_this_method": true, "net_moment_μB_per_formula_unit": 0.0, "dimensions_of_bonding": 2, "is_polar": false, "nearest_neighbours_Å": {"Sc–Cl": 2.61, "Sc–Br": 2.7}, "neighbours": {"Sc1": "2 Cl at 2.61 Å, 4 Br (1 at 2.70, 2 at 2.74 and 1 at 2.81 Å) and 2 Sc at 3.27 Å [ScCl₂Br₄ octahedron, angles 82 to 106°]", "Sc2": "1 Cl at 2.69 Å, 5 Br at 2.73 Å and 2 Sc at 3.25 Å [ScClBr₅ octahedron, angles 82 to 107°]", "Br1": "3 Sc (2 at 2.73 and 1 at 2.81 Å)", "Br2": "3 Sc at 2.73 Å", "Br3": "3 Sc (1 at 2.70 and 2 at 2.74 Å)", "Cl": "3 Sc (2 at 2.61 and 1 at 2.69 Å)"}, "lowest_mixture_of_other_formulas": [{"formula": "ScBr2", "space_group": "R3m", "share_of_atoms": 0.75, "formation_energy_eV_per_atom": -1.782, "structure_is_from": "Alexandria"}, {"formula": "ScCl2", "space_group": "R3m", "share_of_atoms": 0.25, "formation_energy_eV_per_atom": -2.289, "structure_is_from": "Alexandria"}], "energy_above_that_mixture_meV_per_atom": 15}, "notes_on_the_results": {"notes": ["Through its 4 Br and 2 Cl, Sc1 shares edges with 6 Sc. Through its 5 Br and 1 Cl, Sc2 shares edges with 6 Sc.", "The strongest bonds, judged by their lengths, form layers, and the shortest contact between those is Br–Br at 3.73 Å.", "Started from a learned potential's guess instead, DFT relaxes the crystal into another form, which isn't clearly lower.", "Its opposed Sc moments are equal, as in an antiferromagnet, and it counts as ferrimagnetic only because no symmetry relates their sites.", "The band gap runs from the top of the valence bands at the zone-boundary point k = (1, 0, −0.5) in the spin of the positive moments to the bottom of the conduction bands at a point near k = (0.79, 0.11, −0.3) in the other. At their nearest, the two edges' k-points lie 0.22 Å⁻¹ apart. The least direct gap within one spin lies at the zone-boundary point k = (1, 0, 0). Here k is in the reciprocal axes of the conventional cell."]}, "run_times": {"relaxation_and_ground_state": ["The learned potential PET-MAD, first guess at the structure, which DFT may not use (12 atoms): 16 s on 4 vCPUs (Intel Xeon).", "r²SCAN+rVV10 single point, 4 runs (12 atoms): from 11 s (48 k-points, light settings) to 24 s (36 k-points, spin-polarised) on 4 vCPUs (Intel Xeon), summing to 68 s.", "r²SCAN+rVV10 single point, 60 runs (spin-polarised): from 6 s (24 atoms, 24 k-points, light settings) to 27 s (24 atoms, 40 k-points, light settings) on 16 vCPUs, summing to 13 min.", "r²SCAN+rVV10 relaxation, 9 runs (spin-polarised): from 15 s (12 atoms, 54 k-points, 2 steps) to 66 s (12 atoms, 144 k-points, 10 steps) on 16 vCPUs, summing to 5.2 min.", "r²SCAN+rVV10 single point, 4 runs (12 atoms, 48 k-points, spin-polarised, light settings): 14 to 46 s each on 16 vCPUs, summing to 1.9 min.", "r²SCAN+rVV10 single point with band energies, 3 runs (12 atoms, 144 k-points, spin-polarised): from 14 s (bands at 15 k-points) to 31 s (bands at 134 k-points) on 16 vCPUs (Intel Xeon), summing to 66 s.", "Together these used 5.6 vCPU-hours."]}}